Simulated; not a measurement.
{"formula": "Ni3PdSi4", "space_group": "P2_1/m", "property": "surface energy and work function", "of": {"face": "(1 0 0)", "terminations": ["Si, with Ni2Pd (out of Ni2Pd2) at 0.93 Å and Si at 1.87 Å beneath it as cut", "Pd (out of Ni2Pd2), with Si at 1.09 Å beneath it as cut"]}, "method": {"name": "r²SCAN on a slab", "program": "dft", "known_error": "In our r²SCAN tests, work functions were 0.2 eV too low on average and up to 0.7 (37 faces of 16 crystals), and five elements' mean surface energies within 21% of measurement; compounds' are untested."}, "notes": ["The slab has no spin, so any moment that Ni would take up at the face is left out.", "The surface stress is rough: in our test on one face of a metal, it went from 0.8 to 1.9 N/m with the mesh and the thickness.", "The cut isn't flat, but goes round some atoms.", "The cut breaks 15.6 Ni–Si (2.28 to 2.45 Å), 15.6 Pd–Si (2.49 to 2.52 Å), 10.4 Ni–Pd (2.72 to 2.77 Å) and 5.2 Ni–Ni (2.69 to 2.73 Å) bonds per nm², for the two new faces together.", "The slab's two sides differ, so its energy and stress are their means, and any pair of numbers is in the order of the terminations.", "The slab is bare and stoichiometric. A learned potential (PET-OMat) chose its cut and starting positions, from which r²SCAN relaxed it, with its middle held. A reconstruction may have been missed, and no other thickness was tried."], "structure": {"cell": {"a": 5.247, "b": 3.362, "c": 11.474, "beta": 90.28}, "sites": [["Ni", "2e", 0.0026, 0.25, 0.3509], ["Ni", "2e", 0.5063, 0.25, 0.4103], ["Ni", "2e", 0.5079, 0.25, 0.9006], ["Pd", "2e", 0.0063, 0.25, 0.8412], ["Si", "2e", 0.1786, 0.25, 0.5395], ["Si", "2e", 0.2023, 0.25, 0.0392], ["Si", "2e", 0.6615, 0.25, 0.2203], ["Si", "2e", 0.6766, 0.25, 0.6979]], "relaxed_in": "r²SCAN", "starting_structure": "an ordered model of a disordered alloy, made by putting other elements into a structure from the Materials Project or the Crystallography Open Database and relaxing it with the learned potential PET-OMat", "slab": {"atoms": 32, "thickness_A": 10.5, "surface_cell": {"a": 3.36, "b": 11.47, "gamma": 90.0}}}, "values": {"mean_surface_energy_J_per_m2": 2.1, "work_function_eV": [4.69, 4.62], "mean_tensile_surface_stress_averaged_over_directions_N_per_m": 2.3, "outer_atoms_move_out_from_slab_middle_A": [{"Si": -0.23}, {"Pd": -0.04}]}, "ground_state": {"method": "r²SCAN", "program": "dft", "energy_above_hull_meV_per_atom": 32, "magnetic_order": "none"}, "notes_on_the_results": {"notes": ["Another cut of this face gives 2.07 J/m², as the mean of its two sides."]}, "run_times": {"this_property": ["The learned potential PET-OMat, first guess at the structure, which DFT may not use (16 atoms): 9 s on 4 vCPUs (Intel Xeon).", "The learned potential PET-OMat, screening and relaxations of candidate slabs, 3 runs (at most 112 atoms): from 45 s (1 face) to 3.4 min (15 faces) on 16 vCPUs, summing to 5.2 min.", "r²SCAN relaxation in a fixed cell, 4 runs (cell with vacuum): from 51 s (32 atoms, 42 k-points, 6 steps) to 3.9 min (64 atoms, 24 k-points, 7 steps) on 16 vCPUs, summing to 7.0 min.", "r²SCAN single point, 8 runs: from 29 s (16 atoms, 1,105 k-points) to 1.8 min (64 atoms, 45 k-points, cell with vacuum) on 16 vCPUs (AMD EPYC), summing to 8.9 min.", "Together these used 5.7 vCPU-hours.", "These runs were for 4 cuts of its faces together."]}}